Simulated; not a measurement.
{"formula": "NaLiSnSe2", "space_group": "C2/m", "property": "effective masses", "method": {"name": "r²SCAN+rVV10 without spin–orbit coupling or phonons, as the bare bands' conductivity masses, averaged over each edge's carriers at 300 K", "program": "The DFT code and BoltzTraP2 26.3.1", "known_error": "In our tests against HSE06 with spin–orbit coupling, r²SCAN's mean masses were 8% off for the electrons of 12 semiconductors and 13% off for the holes of nine, which were mostly too light."}, "notes": ["The layers lie in the bc plane.", "A carrier's mass is the harmonic mean over directions.", "The distance to the next band is the least at one k-point, among the states within 0.1 eV of the edge.", "Spin–orbit coupling on its heavy atoms can change the masses markedly.", "Coordinates of k are in the reciprocal axes of the conventional cell.", "The remaining notes are on the crystal's structure and ground state.", "The gap in r²SCAN+rVV10 is typically 20 to 30% too narrow, by our tests."], "values": {"electron_mass_mₑ": 0.25, "electron_masses_by_direction_mₑ": {"along b": 0.17, "at 18° from c": 0.26, "at 18° from the normal to the bc plane": 0.49}, "electron_mass_within_layers_mₑ": 0.21, "electron_density_of_states_mass_mₑ": 0.27, "effective_density_of_conduction_states_at_300_K_per_cm3": 3.5e+18, "conduction_bottom_at": "zone-boundary point k = (1, 0, 0)", "distance_to_the_next_conduction_band_eV": 0.6, "hole_mass_mₑ": 1.9, "hole_masses_by_direction_mₑ": {"at 2° from [10−1]": 1.5, "at 25° from the normal to the ab plane": 2.0, "along b": 2.5}, "hole_mass_within_layers_mₑ": 2.1, "hole_density_of_states_mass_mₑ": 4.0, "effective_density_of_valence_states_at_300_K_per_cm3": 2e+20, "valence_top_at": "near k = (0.93, 0.08, −0.05)", "distance_to_the_next_valence_band_eV": 0.17}, "structure": {"cell": {"a": 15.274, "b": 4.082, "c": 8.294, "beta": 99.34}, "sites": [["Na", "4i", 0.18, 0, 0.2837], ["Li", "4i", 0.198, 0, 0.9181], ["Sn", "4i", 0.4492, 0, 0.2881], ["Se", "4i", 0.154, 0, 0.6162], ["Se", "4i", 0.3665, 0, 0.9755]], "relaxed_in": "r²SCAN+rVV10", "starting_structure": "a calculated one from the Alexandria database"}, "ground_state": {"method": "r²SCAN+rVV10", "program": "dft", "energy_above_hull_meV_per_atom": 67, "magnetic_order": "none"}, "run_times": {"this_property": ["r²SCAN+rVV10 single point with band energies, 6 runs (10 atoms, 36 k-points): from 7 s (bands at 58 k-points) to 21 s (bands at 320 k-points) on 16 vCPUs (Intel Xeon), summing to 63 s.", "r²SCAN+rVV10 single point with band energies (10 atoms, 36 k-points, bands at 1 k-point): 8 s on 4 vCPUs (Intel Xeon).", "BoltzTraP2, band interpolation and Boltzmann transport (10 atoms, 4 bands, 704 irreducible k-points): 21 s on 4 vCPUs (AMD EPYC).", "Together these used 19 vCPU-minutes."]}}